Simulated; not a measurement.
{"formula": "CrPd4Cu3", "space_group": "P4/mmm", "property": "magnetic ground state among collinear orders", "method": {"name": "r²SCAN", "program": "dft", "known_error": "On metals of V to Ni other than oxides and halides in our tests, it told rightly whether a magnet has a net moment or is an antiferromagnet in 82 of 96, made strong magnets' net moments 14% too large on average, and gave moments to 13 of 22 that have no magnetic order. Its competing phases and elements may have used any of our builds. Put on one zero, their energies agreed within 0.13 meV per atom in nine of ten, but about one magnetic run in fifty ended in another state."}, "notes": ["The moments are spins alone, and a site's is that within a sphere whose radius is about 0.4 of its atom's shortest bond.", "Plain r²SCAN's moments in the antiferromagnetic metals that we tested were about right where the measured ones are large, but 1 to 2 μB too high where those are about 2 μB or less. Plain r²SCAN also gives moments, small or large, to many metals that have no magnetic order."], "caution": "Some of these results are doubtful; see the notes after them.", "structure": {"cell": {"a": 4.177, "c": 6.223}, "sites": [["Cr", "1a", 0, 0, 0], ["Pd", "4i", 0, 0.5, 0.2543], ["Cu", "1b", 0, 0, 0.5], ["Cu", "1c", 0.5, 0.5, 0], ["Cu", "1d", 0.5, 0.5, 0.5]], "relaxed_in": "r²SCAN", "starting_structure": "a calculated one from the Alexandria database"}, "values": {"magnetic_order": "antiferromagnetic", "kind_of_order_is_decided_in_this_method": true, "net_moment_μB_per_formula_unit": 0.0, "site_moments_μB": {"Cr": [3.24, -3.24]}, "list_of_orders": [{"order": "the ground state's order (spins opposed in all of the Cr–Cr pairs at 4.23 Å and all at 6.07 Å)", "energy_meV_per_magnetic_atom": -74}, {"order": "spins opposed in half of the Cr–Cr pairs at 4.23 Å and all at 6.07 Å", "energy_meV_per_magnetic_atom": -71}, {"order": "spins opposed in 3/4 of the Cr–Cr pairs at 4.23 Å and all at 6.07 Å", "energy_meV_per_magnetic_atom": -60}, {"order": "spins opposed in half of the Cr–Cr pairs at 4.23 Å and none at 6.07 Å", "energy_meV_per_magnetic_atom": -55}, {"order": "parallel spins", "energy_meV_per_magnetic_atom": 0}]}, "ground_state": {"method": "r²SCAN", "program": "dft", "energy_above_hull_meV_per_atom": 0}, "notes_on_the_results": {"notes": ["By their coarse meshes of k-points, the list's energies can be several meV off.", "The crystal's relaxation moved far from the starting structure.", "The crystal's relaxation began in space group Pmma with 16 atoms in the primitive cell, and ended within 0.03 Å of the higher symmetry of space group P4/mmm.", "Spins are opposed in all of the Cr–Cr pairs at 4.18 Å and in none at 5.91 Å. The spins form alternating (111) layers, 2.7 Å apart.", "This is the lowest state found from 17 collinear starts. The list's distances and energies, per Cr, are from rougher runs with fewer k-points, on the structure relaxed from parallel spins. With the two compared states relaxed and with the full k-points, this state lies 85 meV per Cr below parallel spins. The list leaves out further states, from −36 up."]}}